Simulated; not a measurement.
{"formula": "FeNiAl2", "space_group": "P4/mmm", "property": "relaxed structure and formation energy", "method": {"name": "r²SCAN", "program": "dft", "known_error": "On magnetic metals in our tests, it missed measured formation enthalpies by 0.08 eV per atom and volumes by 2% on average. Its competing phases and elements may have used one too. Put on one zero, their energies agreed within 0.13 meV per atom in nine of ten, but about one magnetic run in fifty ended in another state."}, "notes": ["A learned potential took the relaxation's first steps, and DFT finished it. No distortion of lower symmetry was looked for, except any that an order of spins or orbitals brings, so the crystal may be unstable against one.", "The hull is built from a list of measured and predicted phases of these elements, in the same method. Most of those were relaxed by a learned potential and then loosely by DFT, which in a few left the potential's cell as it was.", "In our tests the cohesive energies of 22 transition metals missed by 0.4 eV per atom on average, and a compound carries its elements' errors in proportion.", "The states at the Fermi level are averaged over about 0.1 eV.", "The formation energy is relative to ferromagnetic bcc Fe, ferromagnetic fcc Ni and fcc Al.", "r²SCAN puts the magnetic metals Cr, Fe and Co too low in energy beside many of their compounds, so one that has been made can seem unstable, most of all where that element is among its competing phases. In our tests, the formation energies of CoSb, Co₂P, Zr₂Co, HfCo₂, FeGe, FeSi and Cr₃Si lay about 0.1 to 0.2 eV per atom above measured ones, but those of Pt's alloys with Cr or Fe (CrPt₃, FePt, FePt₃ and Fe₃Pt) lay about as far below.", "r²SCAN can give a metal moments that are too large, or that the real one lacks, and can choose the wrong order."], "structure": {"cell": {"a": 4.057, "c": 2.89}, "sites": [["Fe", "1a", 0, 0, 0], ["Ni", "1c", 0.5, 0.5, 0], ["Al", "2e", 0, 0.5, 0.5]], "relaxed_in": "r²SCAN", "before_relaxation": {"source": "a calculated one from the Open Quantum Materials Database", "space_group": "P4/mmm", "cell": {"a": 4.003, "c": 2.924}, "sites": [["Fe", "1a", 0, 0, 0], ["Ni", "1c", 0.5, 0.5, 0], ["Al", "2e", 0, 0.5, 0.5]]}}, "values": {"formation_energy_eV_per_atom": -0.471, "energy_above_hull_meV_per_atom": 14, "cohesive_energy_eV_per_atom": 4.6, "band_gap_eV": 0.0, "states_at_fermi_level_per_eV_per_atom": 0.35, "unenhanced_sommerfeld_coefficient_mJ_per_K2_per_mol_of_atoms": 0.83, "density_g_per_cm3": 5.88, "volume_Å3_per_atom": 11.89, "magnetic_order": "antiferromagnetic", "kind_of_order_is_decided_in_this_method": true, "net_moment_μB_per_formula_unit": 0.0, "dimensions_of_bonding": 3, "is_polar": false, "nearest_neighbours_Å": {"Fe–Al": 2.49, "Ni–Al": 2.49}, "neighbours": {"Fe": "8 Al at 2.49 Å, 4 Ni at 2.87 Å and 2 Fe at 2.89 Å", "Ni": "8 Al at 2.49 Å, 4 Fe at 2.87 Å and 2 Ni at 2.89 Å", "Al": "4 Fe at 2.49 Å, 4 Ni at 2.49 Å and 6 Al (4 at 2.87 and 2 at 2.89 Å)"}, "lowest_mixture_of_other_formulas": [{"formula": "Ni2Al3", "space_group": "P-3m1", "share_of_atoms": 0.625, "formation_energy_eV_per_atom": -0.64, "structure_is_from": "the Materials Project"}, {"formula": "Fe2Al", "space_group": "P-3m1", "share_of_atoms": 0.375, "formation_energy_eV_per_atom": -0.227, "structure_is_from": "Alexandria"}], "energy_above_that_mixture_meV_per_atom": 14}, "measured": ["Measured on AlFe0.5Ni0.5 (alloy, Pm-3m): formation enthalpy -89 kJ/mol, or -0.4612 eV/atom (high-temperature direct synthesis calorimetry).", "Measured on AlFe0.5Ni0.5 (alloy, Pm-3m): formation enthalpy -89 kJ/mol (high-temperature direct synthesis calorimetry)."], "notes_on_the_results": {"notes": ["Another structure of this formula, one from the Materials Project in space group Fm-3m, lies 22 meV per atom above the crystal.", "The relaxed crystal is itself among the listed phases, one from OQMD."]}, "run_times": {"relaxation_and_ground_state": ["The learned potential PET-OMat, first guess at the structure, which DFT may not use (4 atoms): 7 s on 4 vCPUs (AMD EPYC).", "r²SCAN single point, 29 runs: from 5 s (4 atoms, 882 k-points, light settings) to 22 s (16 atoms, 256 k-points, spin-polarised, light settings) on 4 vCPUs, summing to 5.4 min.", "r²SCAN single point (16 atoms, 256 k-points, spin-polarised, light settings): 15 s on 16 vCPUs (AMD EPYC).", "r²SCAN relaxation, 4 runs (4 atoms, spin-polarised): from 11 s to 15 s (both of those: 784 k-points, 5 steps) on 4 vCPUs (AMD EPYC), summing to 53 s.", "r²SCAN relaxation, 4 runs: from 11 s (4 atoms, 4,536 k-points, 4 steps) to 19 s (4 atoms, 4,096 k-points, spin-polarised, 6 steps) on 16 vCPUs (AMD EPYC), summing to 57 s.", "r²SCAN single point with band energies (8 atoms, 864 k-points, bands at 215 k-points, spin-polarised): 11 s on 16 vCPUs (AMD EPYC).", "Together these used 48 vCPU-minutes."]}}